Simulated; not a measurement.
{"formula": "Sr3V2O8", "space_group": "R-3m", "property": "refractive index and optical absorption", "method": {"name": "r²SCAN by independent particles, moved to HSE06's gap, without excitons, local fields, phonons or spin–orbit coupling", "program": "dft", "known_error": "In our tests on 54 crystals with direct gaps over 1.2 eV, it missed the refractive index measured below the gap by 3% on average, while Abbe numbers were about a quarter too high, and absorption near the edge was often only half the measured."}, "notes": ["The onsets share the error of HSE06's gap. In our tests on 35 oxides of early transition metals to which it gave over 4 eV, HSE06's gap was always wider than the measured one, mostly an edge of absorption, by 1.0 eV on average.", "Coordinates of k are in the reciprocal axes of the conventional cell.", "The remaining notes are on the crystal's structure and ground state.", "In our tests on thirteen oxides of pentavalent V, the gap in r²SCAN was from 13% narrower than the measured one to 30% wider, and more often wider."], "structure": {"cell": {"a": 5.609, "c": 20.119}, "sites": [["Sr", "3a", 0, 0, 0], ["Sr", "6c", 0, 0, 0.202], ["V", "6c", 0, 0, 0.4061], ["O", "6c", 0, 0, 0.3219], ["O", "18h", 0.1659, 0.8341, 0.5652]], "relaxed_in": "r²SCAN", "starting_structure": "a calculated one from the Open Quantum Materials Database"}, "values": {"refractive_index_at_long_wavelengths": 1.95, "electronic_permittivity": 3.8, "refractive_index_at_589_nm": 1.99, "refractive_index_at_589_nm_by_polarisation": {"across c": 1.98, "along c": 2.01}, "birefringence_at_long_wavelengths": 0.026, "birefringence_at_589_nm": 0.027, "abbe_number": 32, "onset_of_direct_absorption_at_1_per_μm_eV": 5.47, "onset_above_band_gap_eV": 0.19, "onset_of_direct_absorption_at_10_per_μm_eV": 5.59, "direct_absorption_at_589_nm_per_μm": 0, "efficiency_of_an_ideal_solar_cell_0.5_μm_thick_by_direct_absorption_percent": 0.0}, "ground_state": {"method": "r²SCAN", "program": "dft", "energy_above_hull_meV_per_atom": 0, "magnetic_order": "none"}, "notes_on_the_results": {"notes": ["Every transition is moved up by 1.22 eV, which makes the least direct gap 5.47 eV, as in HSE06. The band gap in HSE06 is 5.29 eV, and without phonons nothing is absorbed between the two.", "The transition across r²SCAN's least direct gap, at a point near k = (0.37, 0, 1.12), is weak: its Kane energy 2|p|²/m is 0.23 eV, as a mean over polarisations (0.34 across c and 0.00 along c). The first transition at that point whose mean Kane energy is 1 eV or more lies 1.69 eV higher.", "Some polarisation reaches 1 per μm at 5.47 eV, and at 5.57 eV all of them do, a spread of 0.10 eV. By axis, it is first reached at 5.47 eV across c and 5.57 eV along c.", "Up to 12 eV, the mean ε₂, smoothed, has peaks of 6.0 at 6.0 eV, 5.2 at 7.6 eV and 6.3 at 9.3 eV.", "The remaining notes are on the crystal's structure and ground state.", "The crystal's relaxation began in space group C2 with 13 atoms in the primitive cell, and ended within 0.03 Å of the higher symmetry of space group R-3m."]}, "run_times": {"this_property": ["HSE06 single point with band energies (13 atoms, 30 k-points, bands at 4 k-points): 58 s on 16 vCPUs (AMD EPYC).", "r²SCAN single point with independent-particle optics, 2 runs (13 atoms, 100 k-points): 26 s (1 k-point for the optics, 48 empty bands) and 13 min (65 empty bands) on 4 vCPUs (AMD EPYC).", "Together these used 71 vCPU-minutes."]}}